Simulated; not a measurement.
{"formula": "Dy2OS2", "space_group": "P2_1/c", "property": "point defect", "of": {"defect": "Mg on Dy's site", "site": ["Dy", "4e", 0.0763, 0.1434, 0.3218]}, "method": {"name": "HSE06 supercell at one k-point, with the atoms held where r²SCAN left them after a search in PBEsol, and corrected for its size", "program": "VASP 6.6.1, with our DFT code for the band gap and the permittivities, and pydefect 0.10.1 for the correction", "known_error": "Only two deep acceptors' levels were checked, which were 0.06 and 0.13 eV deeper than measured; it binds localised holes less deeply than our study in r²SCAN, by up to 2 eV in the widest gaps."}, "notes": ["Only the nearest neighbours are listed, so longer bonds may be left out.", "The remaining notes are on the crystal's structure and ground state.", "Dy is calculated as trivalent, with its 4f electrons held in the core, so their moment and levels are left out. Its PAW file is pslibrary's, regenerated with an added f projector that was set by agreement with VASP.", "The gap in r²SCAN is usually too narrow, but the 4f levels that are left out, above all Pr's and Tb's, can really lie inside a wide gap, and make the real one narrower still."], "caution": "Some of these results are doubtful; see the notes after them.", "structure": {"cell": {"a": 8.256, "b": 6.879, "c": 6.849, "beta": 99.44}, "sites": [["Dy", "4e", 0.0763, 0.1434, 0.3218], ["Dy", "4e", 0.3613, 0.5539, 0.2497], ["O", "4e", 0.1166, 0.0871, 0.6498], ["S", "4e", 0.1801, 0.6344, 0.5754], ["S", "4e", 0.4236, 0.2229, 0.4697]], "relaxed_in": "r²SCAN", "starting_structure": "a measured one from the Crystallography Open Database"}, "values": {"host_band_gap_eV": 3.54, "stable_charges": [0, -1], "further_charges_may_be_stable": true, "transition_levels": [{"charges": "0/-1", "above_valence_band_eV": null, "below_conduction_band_eV": null}]}, "ground_state": {"method": "r²SCAN", "program": "our DFT code", "energy_above_hull_meV_per_atom": 9, "magnetic_order_without_4f_moments": "none"}, "notes_on_the_results": {"notes": ["Charges from +1 to −1 were calculated, in a supercell of 60 atoms whose images lie 9.7 Å apart. There, at one mean-value k-point, away from Γ, VASP relaxed ten defect structures with PBEsol, and then, with r²SCAN, the best at each charge that the defect held. A relaxation stops, often at its first step in the second functional, once it is predicted to gain under 4 meV more in the first or 8 meV in the second, and that gain is counted. One that runs out of steps may have up to 50 meV left. The size correction (after Kumagai and Oba) uses a static permittivity of 15.8 to 16.8 by axis. Of two sites it is on the one that is lowest at a charge of −1, by 0.02 eV in PBEsol. Its other charges were started only there, and on another site its levels may differ.", "VASP then ran HSE06 on two of the defect's structures and on the perfect cell, with the atoms held. Those are the states that were stable in r²SCAN or might become so, and the hybrid hasn't tested any other charge. The valence-band top is the perfect cell's highest level, moved by r²SCAN's step from its k-point to the true top, and the gap of 3.5 eV is HSE06's by our DFT code. The 4f electrons of Dy are held in the core, so any band edge, level or trapping that they would bring is left out.", "As the Fermi level rises through the gap, the defect's charge goes from 0 to −1. (0/−1) isn't settled: at a charge of 0, the study in r²SCAN, with self-interaction taken out, traps its hole, and the hybrid binds it less than that study does, and by under 0.6 eV if at all, on a structure from that study. It isn't known whether the defect can turn positive.", "Counting from the valence-band top, the study from r²SCAN's energies, in the same gap, has (0/−1) at 0.36 eV. That study's energy at a charge of 0 isn't plain r²SCAN's, whose self-interaction tends to spread a carrier. The trapped hole's energy is taken from its orbital, as calculated in the same structure without that carrier.", "At a charge of −1, it has 3 O at 2.14 to 2.18 Å and 2 S at 2.70 to 2.75 Å, where Dy had 3 O at 2.25 to 2.28 Å and 3 S at 2.78 to 2.93 Å (of which 1 S is now 3.14 Å away).", "With self-interaction taken out, the study in r²SCAN traps a hole 0.36 eV from the valence-band top, at a charge of 0. Methods can differ by half an eV or more on such a carrier, even on one structure.", "These further numbers aren't settled. A state at a charge of 0 isn't counted, since a carrier is bound less than in r²SCAN with its self-interaction taken out. If it is counted, then by HSE06's own states, at 0 and −1, (0/−1) lies 0.16 eV above the valence-band top.", "No starting structure put a second hole into the first one's distortion, so a state with two may lie lower than any here, which would deepen its level or add one.", "HSE06 often makes so wide a gap too narrow, by a few tenths of an eV or, in the widest, by over 2 eV, so levels may lie further from one edge or both than is given, and one just inside the true gap may be missed."]}, "run_times": {"this_property": ["Our DFT code, r²SCAN single point (20 atoms, 30 k-points): 12 s on 4 vCPUs (AMD EPYC).", "Our DFT code, HSE06 single point with band energies (20 atoms, 30 k-points, bands at 1 k-point): 2.5 min on 16 vCPUs (AMD EPYC).", "Our DFT code, r²SCAN single point with band energies (20 atoms, 54 k-points, bands at 4 k-points): 19 s on 4 vCPUs (AMD EPYC).", "Our DFT code, r²SCAN DFPT Γ-point phonons, permittivity and Born charges with their ground state (20 atoms, 30 k-points, 288-point k-mesh for the field's response in a reduced basis): 11 min on 16 vCPUs (AMD EPYC).", "pydefect, finite-size charge corrections, 20 runs: 2 to 6 s each on 4 vCPUs, summing to 64 s.", "Its runs, timed or not, include those on the perfect crystal, and the semilocal search for the defect's structures."]}}